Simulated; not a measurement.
{"formula": "RbMgPuCl6", "space_group": "P-31c", "property": "electric field gradients and quadrupole couplings", "method": {"name": "r²SCAN+U (U = 1 eV on Pu)", "program": "dft", "known_error": "In our tests on 74 crystals, none a known magnet or with a U, 83 quadrupole couplings lay typically 10% from the measured ones, but small ones can be far off, and in four salts with nearly degenerate d orbitals Fe's Mössbauer splittings were mostly 1.6 to 3 times too large."}, "notes": ["The gradients are for atoms at rest. Vzz is the tensor's principal value of largest size. A coupling is the size of eQVzz/h, for the isotope's tabulated quadrupole moment Q (Stone, IAEA, INDC(NDS)-0833, 2021).", "Spin–orbit coupling is left out, which can move the gradients at and beside Pu. In our tests it moved some heavy elements' by next to nothing, and Bi's in Bi₂Se₃ by over half.", "The remaining notes are on the crystal's structure and ground state.", "With spin–orbit coupling a gap in r²SCAN+U is usually too narrow, so it needn't be nearer the real one than the gap without.", "r²SCAN+U can choose the wrong magnetic order, or give one to a crystal that really has none."], "caution": "The crystal's structure or ground state is in some doubt; see the notes after the results.", "structure": {"cell": {"a": 6.885, "c": 14.269}, "sites": [["Rb", "2b", 0, 0, 0], ["Mg", "2c", "1/3", "2/3", 0.25], ["Pu", "2d", "2/3", "1/3", 0.25], ["Cl", "12i", 0.0239, 0.3816, 0.1473]], "relaxed_in": "r²SCAN+U (U = 1 eV on Pu)", "starting_structure": "a calculated one from the Alexandria database"}, "values": {"sites": {"Rb": {"Vzz_1e21_V_per_m2": -1.7, "asymmetry": 0.13, "isotope": "87Rb", "quadrupole_coupling_size_MHz": 5.48, "highest_NQR_line_MHz": 2.75}, "Mg": {"Vzz_1e21_V_per_m2": -0.089, "asymmetry": 0.49, "isotope": "25Mg", "quadrupole_coupling_size_MHz": 0.429, "highest_NQR_line_MHz": 0.124}, "Pu": {"Vzz_1e21_V_per_m2": null}, "Cl": {"Vzz_1e21_V_per_m2": -4.55, "asymmetry": 0.38, "isotope": "35Cl", "quadrupole_coupling_size_MHz": 9.0, "highest_NQR_line_MHz": 4.61}}}, "ground_state": {"method": "r²SCAN+U", "program": "dft", "energy_above_hull_meV_per_atom": 25, "magnetic_order": "ferromagnetic", "kind_of_order_is_decided_in_this_method": false}, "notes_on_the_results": {"notes": ["In 10²¹ V/m², Vzz comes out as +14.9 (asymmetry 0.29) at Pu. That isn't given as a value, since the f shell may be partly filled, and this calculation can't be relied on for which of its orbitals are filled.", "By Löwdin's projections, Cl's p orbital along the axis of Vzz holds 1.90 electrons, and the two across it 1.84 each on average. These counts move charge from anions to cations, so they compare only between sites with like neighbours, and to about 0.03 electron. In our tests an imbalance of under 0.2 electron followed the gradient poorly.", "The gradients are those of the magnetic state, whose order, uneven filling of the orbitals or slight distortion can give a site a gradient or an asymmetry that the structure's symmetry forbids. Where it makes a site's atoms differ, the largest is given. Vzz runs from −4.55 to −4.05 at Cl. An NQR line leaves out the hyperfine field of that order, which would split it.", "The remaining notes are on the crystal's structure and ground state.", "The ground state's moments on plutonium are the spins alone, without the orbital moments that spin–orbit coupling brings. The real moments on plutonium, and their order, may be quite different, or they may vanish.", "The magnetic order is undecided, since the lowest states are too close to rank with confidence.", "An order of the f orbitals shifts atoms by up to 0.02 Å, which is averaged out in the structure that is given.", "The electrons with a U may settle in several states, and this is the lowest that a search found in this cell."]}, "run_times": {"this_property": ["r²SCAN+U single point with electric field gradients (18 atoms, 75 k-points, spin-polarised): 70 s on 16 vCPUs (Intel Xeon).", "r²SCAN+U single point (18 atoms, 75 k-points, spin-polarised): 76 s on 16 vCPUs (Intel Xeon).", "Together these used 39 vCPU-minutes."]}}